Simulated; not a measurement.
{"formula": "Sr2YTaO6", "space_group": "P2_1/c", "property": "point defect", "of": {"defect": "Ti on Ta's site"}, "method": {"name": "HSE06 supercell at one k-point, with the atoms held where r²SCAN left them after a search in PBEsol, and corrected for its size", "program": "VASP 6.6.1, with our DFT code for the band gap and the permittivities, and pydefect 0.10.1 for the correction", "known_error": "Only two deep acceptors' levels were checked, which were 0.06 and 0.13 eV deeper than measured; it binds localised holes less deeply than our study in r²SCAN, by up to 2 eV in the widest gaps."}, "notes": ["Charges from +3 to −2 were calculated, in a supercell of 80 atoms whose images lie 11.6 Å apart. There, at one mean-value k-point, away from Γ, VASP relaxed 18 defect structures with PBEsol, and then, with r²SCAN, the best at each charge that the defect held. A relaxation stops, often at its first step in the second functional, once it is predicted to gain under 4 meV more in the first or 8 meV in the second, and that gain is counted. One that runs out of steps may have up to 50 meV left. The size correction (after Kumagai and Oba) uses a static permittivity of 24 to 29 by axis.", "Where Ti has a partly filled d or f shell, its levels are less sure, since its structures and spins come from semilocal functionals, and a hybrid too can misplace such a shell.", "This Ti has no valence electron left to give once the defect's charge is −1, so at +1 the further holes are on the host's atoms. Only the nearest neighbours are listed, so longer bonds may be left out.", "The remaining notes are on the crystal's structure and ground state.", "In a wide-gap oxide of Ti, V, Nb, Ta, Mo or W, the gap in r²SCAN is typically 0 to 15% below the measured edge of absorption, by our tests."], "caution": "Some of these results are doubtful; see the notes after them.", "structure": {"cell": {"a": 5.808, "b": 5.883, "c": 10.069, "beta": 125.03}, "sites": [["Sr", "4e", 0.258, 0.0362, 0.7497], ["Y", "2a", 0, 0, 0], ["Ta", "2d", 0.5, 0, 0.5], ["O", "4e", 0.1848, 0.0237, 0.2655], ["O", "4e", 0.2678, 0.6973, 0.041], ["O", "4e", 0.3502, 0.226, 0.0447]], "relaxed_in": "r²SCAN", "starting_structure": "a measured one from the Crystallography Open Database"}, "values": {"host_band_gap_eV": 5.47, "stable_charges": [1, -1, -2], "transition_levels": [{"charges": "+1/-1", "above_valence_band_eV": 1.22, "below_conduction_band_eV": 4.26}, {"charges": "-1/-2", "above_valence_band_eV": 5.06, "below_conduction_band_eV": 0.41}]}, "ground_state": {"method": "r²SCAN", "program": "our DFT code", "energy_above_hull_meV_per_atom": 0, "magnetic_order": "none"}, "notes_on_the_results": {"notes": ["VASP then ran HSE06 on five of the defect's structures and on the perfect cell, with the atoms held. Those are the states that were stable in r²SCAN or might become so, with any other spin that lay lowest in PBEsol but that neither of the two could hold, and the hybrid hasn't tested any other charge. The valence-band top is the perfect cell's highest level, moved by r²SCAN's step from its k-point to the true top, and the gap of 5.5 eV is HSE06's by our DFT code. These values leave out spin–orbit coupling, which narrows the ground state's gap by 0.05 eV.", "As the Fermi level rises through the gap, the defect's charge goes from +1 to −1, then −2. (+1/−1) lies 1.22 eV above the valence-band top and 4.26 eV below the conduction-band bottom. It takes more than one electron at once (negative U), and there the charge 0 lies 0.23 eV higher. (−1/−2) lies 5.06 eV above the valence-band top and 0.41 eV below the conduction-band bottom.", "Counting from the valence-band top, the study from r²SCAN's energies, in the same gap, has (+1/0) unsettled at 0.97 eV; (0/−1) at 1.25 eV; (−1/−2) at 5.26 eV. That study's energy at a charge of 0 isn't plain r²SCAN's, whose self-interaction tends to spread a carrier. The trapped hole's energy is taken from its orbital, as calculated in the same structure without that carrier.", "At a charge of −1, it has 6 O at 1.99 Å, where Ta had 6 O at 2.00 Å. At a charge of −2, with one unpaired electron and 90% of the atoms' spin on one Ti, it has 6 O at 2.04 Å, where Ta had 6 O at 2.00 Å. At a charge of +1, it has 6 O at 1.84 to 2.11 Å, where Ta had 6 O at 2.00 Å, and 2 O atoms have moved 0.7 to 0.8 Å off their sites, and two O have formed a bond of 1.52 Å.", "At a charge of −2, HSE06 leaves a force of 0.9 eV/Å, net of any in the perfect cell, on an atom, so that state might gain up to some tenths of an eV by relaxing. With self-interaction taken out, the study in r²SCAN traps a hole 1.25 eV from the valence-band top, at a charge of 0. Methods can differ by half an eV or more on such a carrier, even on one structure.", "In the study in r²SCAN, the last electron at a charge of −2 is bound hardly more deeply, if at all, than one that traps itself in the perfect crystal, which gains 0.22 eV with its self-interaction avoided. So it may belong or pass to the host, and that charge may not be stable. In such a compound of Ta, HSE06's gap may be too wide as well as too narrow, and the levels' depths err with it."]}, "run_times": {"this_property": ["Our DFT code, r²SCAN single point (20 atoms, 36 k-points): 21 s on 4 vCPUs (Intel Xeon).", "Our DFT code, HSE06 single point with band energies (20 atoms, 24 k-points, bands at 4 k-points): 85 s on 16 vCPUs (AMD EPYC).", "Our DFT code, r²SCAN single point with band energies (20 atoms, 64 k-points, bands at 4 k-points): 37 s on 4 vCPUs (Intel Xeon).", "Our DFT code, r²SCAN DFPT Γ-point phonons, permittivity and Born charges with their ground state (20 atoms, 36 k-points, further k-points of its own for the field's response): 33 s on 16 vCPUs (AMD EPYC).", "pydefect, finite-size charge corrections, 30 runs: 1 to 3 s each on 4 vCPUs (AMD EPYC), summing to 62 s.", "Its runs, timed or not, include those on the perfect crystal, and the semilocal search for the defect's structures."]}}